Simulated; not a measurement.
{"formula": "ZnPtTaO6", "space_group": "P4_2nm", "property": "orbital make-up of the electronic states", "method": {"name": "r²SCAN, with Löwdin's projections of the states", "program": "our DFT code", "known_error": "In our tests on 61 crystals, our DFT code and VASP agreed within 0.05 eV on a centre and 1 point on a share nine times in ten, but another choice of orbitals often changes a share by 10 to 60% of itself, and typically moves a centre by 0.1 eV, or by 0.3 for an early metal's d and 0.7 for a metal's p."}, "notes": ["Our DFT code projects the states on free atoms' orbitals, made orthogonal by Löwdin's method, and our own script averages over energy, so counts and shares are approximate.", "A shell's centre is the mean energy of the middle 80% of its filled states, over all its element's atoms, and its marks are the means around their 10% and 90% points. Its count includes its share of the bonds, so a formally empty shell has one too.", "What a shell has below the lowest energy that is counted, as in the 2s bands of N, O and F, is left out, so its count can be short.", "In our tests against measurement (in arXiv:1505.05245 and arXiv:2007.11150), r²SCAN put the d states of Zn and Cd 1.6 to 3.2 eV too high.", "Energies are from the Fermi level, and states are counted down to −12 eV, or −17 for Zn 3d. A shell may have gaps between its marks, so its centre is a mean and needn't be a level. Weight in a distant band can pull a mark far out, and the centre too.", "Densities of states are of both spins, and are converged to about 5%, except beside narrow peaks and in dips. Those at the Fermi level are averaged over about 0.1 eV, so beside a steep edge they take in its tail.", "The rest of the states lies in shells that aren't named, such as most elements' outer s, or in no orbital, as between the atoms. Most metals' empty p shells aren't projected on, so their neighbours' counts and shares take in part of that weight.", "These states are calculated without spin–orbit coupling, which would split Pt 5d and Ta 5d.", "The remaining notes are on the crystal's structure and ground state.", "Without a U, r²SCAN can turn an insulating oxide or halide with moments into a metal.", "r²SCAN can give a metal moments that are too large, or that the real one lacks, and can choose the wrong order."], "caution": "The crystal's structure or ground state is in some doubt; see the notes after the results.", "values": {"filled_shells": {"Zn 3d": {"electrons_per_atom": 9.9, "centre_eV": -4.54, "lower_mark_eV": -5.8, "upper_mark_eV": -2.4}, "Pt 5d": {"electrons_per_atom": 7.3, "centre_eV": -4.38, "lower_mark_eV": -7.1, "upper_mark_eV": -0.5}, "Ta 5d": {"electrons_per_atom": 2.3, "centre_eV": -4.33, "lower_mark_eV": -7.0, "upper_mark_eV": -1.6}, "O 2p": {"electrons_per_atom": 4.9, "centre_eV": -3.34, "lower_mark_eV": -6.5, "upper_mark_eV": -0.8}}, "states_at_the_fermi_level_per_eV_per_atom": 0.3, "mean_states_per_eV_per_atom_in_ranges_from_the_fermi_level": {"−1.5 to 0 eV": 0.69, "−0.3 to 0 eV": 0.6, "0 to 0.3 eV": 0.27, "0 to 1.5 eV": 0.073}, "shares_at_the_fermi_level_percent": {"O 2p": 62, "Pt 5d": 31, "Zn 3d": 3, "Ta 5d": 2, "the rest": 2}, "states_at_the_fermi_level_per_eV_per_atom_of_its_element": {"Zn 3d": 0.068, "Pt 5d": 0.83, "Ta 5d": 0.061, "O 2p": 0.28}}, "structure": {"cell": {"a": 4.664, "c": 9.258}, "sites": [["Zn", "2a", 0, 0, 0], ["Pt", "2a", 0, 0, 0.3328], ["Ta", "2a", 0, 0, 0.6691], ["O", "4c", 0.1889, 0.1889, 0.5008], ["O", "4c", 0.1982, 0.1982, 0.1735], ["O", "4c", 0.205, 0.205, 0.8243]], "relaxed_in": "r²SCAN", "starting_structure": "a calculated one from the Alexandria database"}, "ground_state": {"method": "r²SCAN", "program": "our DFT code", "energy_above_hull_meV_per_atom": 91, "magnetic_order": "ferromagnetic"}, "notes_on_the_results": {"notes": ["Within 1.5 eV of the Fermi level the density of states, per eV and atom and averaged over about 0.1 eV, is highest (0.90) at −1.30 eV. Within 1.5 eV of the Fermi level it is lowest (0.000) at +1.25 eV.", "The remaining notes are on the crystal's structure and ground state.", "Spin–orbit coupling takes the ground state's density of states at the Fermi level from 0.30 to 0.55 per eV per atom. So large a change may come from a sharp peak, and is then unreliable.", "Spin–orbit coupling takes the ground state's largest spin moment from 0.28 to 0.15 μB."]}, "run_times": {"this_property": ["Our DFT code, r²SCAN single point with density of states (18 atoms, 256 k-points, 1,372-point k-mesh for the density of states, spin-polarised): 86 s on 16 vCPUs (AMD EPYC)."]}}